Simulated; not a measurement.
{"formula": "Y4Ga2Sn5", "space_group": "P2/m", "property": "orbital make-up of the electronic states", "method": {"name": "r²SCAN, with Löwdin's projections of the states", "program": "our DFT code", "known_error": "In our tests on 61 crystals, our DFT code and VASP agreed within 0.05 eV on a centre and 1 point on a share nine times in ten, but another choice of orbitals often changes a share by 10 to 60% of itself, and typically moves a centre by 0.1 eV, or by 0.3 for an early metal's d and 0.7 for a metal's p."}, "notes": ["Our DFT code projects the states on free atoms' orbitals, made orthogonal by Löwdin's method, and our own script averages over energy, so counts and shares are approximate.", "A shell's centre is the mean energy of the middle 80% of its filled states, over all its element's atoms, and its marks are the means around their 10% and 90% points. Its count includes its share of the bonds, so a formally empty shell has one too.", "Energies are from the Fermi level, and states are counted down to −17 eV. A shell may have gaps between its marks, so its centre is a mean and needn't be a level. Weight in a distant band can pull a mark far out, and the centre too.", "Densities of states are of both spins, and are converged to about 5%, except beside narrow peaks and in dips. Those at the Fermi level are averaged over about 0.1 eV, so beside a steep edge they take in its tail.", "The rest of the states lies in shells that aren't named, such as most elements' outer s, or in no orbital, as between the atoms. Most metals' empty p shells aren't projected on, so their neighbours' counts and shares take in part of that weight.", "The d shell of Y is wide enough to take in part of the neighbours' states, so its weight in the filled states and at the Fermi level can be too high.", "These states are calculated without spin–orbit coupling, which would split Sn 5p."], "structure": {"cell": {"a": 7.369, "b": 4.273, "c": 8.801, "beta": 91.5}, "sites": [["Y", "2m", 0.2641, 0, 0.5983], ["Y", "2m", 0.2784, 0, 0.1371], ["Ga", "2n", 0.4149, 0.5, 0.3775], ["Sn", "1b", 0, 0.5, 0], ["Sn", "2n", 0.0517, 0.5, 0.3406], ["Sn", "2n", 0.375, 0.5, 0.8675]], "relaxed_in": "r²SCAN", "starting_structure": "a calculated one from the Alexandria database"}, "values": {"filled_shells": {"Y 4d": {"electrons_per_atom": 2.1, "centre_eV": -2.23, "lower_mark_eV": -7.1, "upper_mark_eV": -0.4}, "Ga 4s": {"electrons_per_atom": 1.0, "centre_eV": -7.28, "lower_mark_eV": -9.8, "upper_mark_eV": -3.5}, "Ga 4p": {"electrons_per_atom": 2.4, "centre_eV": -3.2, "lower_mark_eV": -7.9, "upper_mark_eV": -1.0}, "Sn 5s": {"electrons_per_atom": 1.3, "centre_eV": -7.67, "lower_mark_eV": -10.0, "upper_mark_eV": -3.0}, "Sn 5p": {"electrons_per_atom": 2.8, "centre_eV": -2.97, "lower_mark_eV": -7.0, "upper_mark_eV": -1.0}}, "states_at_the_fermi_level_per_eV_per_atom": 0.25, "mean_states_per_eV_per_atom_in_ranges_from_the_fermi_level": {"−1.5 to 0 eV": 0.48, "−0.3 to 0 eV": 0.32, "0 to 0.3 eV": 0.27, "0 to 1.5 eV": 0.47}, "shares_at_the_fermi_level_percent": {"Y 4d": 56, "Sn 5p": 27, "Ga 4p": 7, "Sn 5s": 5, "Ga 4s": 1, "the rest": 4}, "states_at_the_fermi_level_per_eV_per_atom_of_its_element": {"Y 4d": 0.38, "Ga 4s": 0.014, "Ga 4p": 0.092, "Sn 5s": 0.03, "Sn 5p": 0.15}}, "ground_state": {"method": "r²SCAN", "program": "our DFT code", "energy_above_hull_meV_per_atom": 34, "magnetic_order": "none"}, "notes_on_the_results": {"notes": ["Within 1.5 eV of the Fermi level the density of states, per eV and atom and averaged over about 0.1 eV, is highest (0.70) at −1.40 eV. Within 1.5 eV of the Fermi level it is lowest (0.25) at the Fermi level."]}, "run_times": {"this_property": ["Our DFT code, r²SCAN single point with density of states (11 atoms, 160 k-points, 1,080-point k-mesh for the density of states): 46 s on 16 vCPUs (AMD EPYC)."]}}